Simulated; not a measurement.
{"formula": "CuGa3As2Te2", "space_group": "P-4m2", "property": "point defect", "of": {"defect": "Ga vacancy", "site": ["Ga", "1d", 0, 0, 0.5]}, "method": {"name": "HSE06 supercell at one k-point, with the atoms held where r²SCAN+rVV10 left them after a search in PBEsol, and corrected for its size", "program": "VASP 6.6.1, with our DFT code for the band gap and the permittivities, and pydefect 0.10.1 for the correction", "known_error": "This sort of defect wasn't checked systematically, but donors' levels deeper than 0.1 eV were 0.3 eV from measured ones on average, and anion vacancies' 0.5 eV."}, "notes": ["Charges from +1 to −3 were calculated, in a supercell of 64 atoms whose images lie 11.6 Å apart. There, at one mean-value k-point, away from Γ, VASP relaxed ten defect structures with PBEsol, and then, with r²SCAN+rVV10, the best at each charge that the defect held. A relaxation stops, often at its first step in the second functional, once it is predicted to gain under 4 meV more in the first or 8 meV in the second, and that gain is counted. One that runs out of steps may have up to 50 meV left. The size correction (after Kumagai and Oba) uses a static permittivity of 12.3 to 12.5 by axis, from our DFT code's perturbation theory with r²SCAN. That functional gives this crystal a direct gap of only 0.42 eV, so the permittivity is a rough one, from a coarse k-mesh that avoids the points of high symmetry. Of two sites it is on the one that is lowest at a charge of −3, by 0.03 eV in PBEsol. Its other charges were started only there, and on another site its levels may differ.", "At a charge of −1 or above, the vacancy's holes can bond the anions around it in many ways. So further starting structures brought those anions together, or moved one towards the empty site. The most promising new structures, if any, were also relaxed in r²SCAN+rVV10, and count where it finds them clearly lower. A still lower one isn't ruled out.", "The remaining notes are on the crystal's structure and ground state.", "r²SCAN+rVV10 puts Cu's and Ag's filled d levels too high, so such a compound's gap is typically 0.6 to 1.1 eV too narrow, and can close.", "With spin–orbit coupling a gap in r²SCAN+rVV10 is usually too narrow, so it needn't be nearer the real one than the gap without."], "caution": "Some of these results are doubtful; see the notes after them.", "values": {"host_band_gap_eV": 0.93}, "structure": {"cell": {"a": 4.098, "c": 11.733}, "sites": [["Cu", "1a", 0, 0, 0], ["Ga", "1d", 0, 0, 0.5], ["Ga", "2f", 0.5, 0.5, 0.2653], ["As", "2g", 0, 0.5, 0.3822], ["Te", "2g", 0, 0.5, 0.8742]], "relaxed_in": "r²SCAN+rVV10", "starting_structure": "a calculated one, made by putting other elements into a structure from the Materials Project or the Crystallography Open Database and relaxing it with the learned potential PET-OMat"}, "ground_state": {"method": "r²SCAN+rVV10", "program": "our DFT code", "energy_above_hull_meV_per_atom": 16, "magnetic_order": "none"}, "notes_on_the_results": {"notes": ["VASP then ran HSE06 on two of the defect's structures and on the perfect cell, with the atoms held. Those are the states that were stable in r²SCAN or might become so, and the hybrid hasn't tested any other charge. The valence-band top is the perfect cell's highest level, moved by r²SCAN's step from its k-point to the true top, and the gap of 0.9 eV is HSE06's by our DFT code. These values leave out spin–orbit coupling, which narrows the ground state's gap by 0.12 eV.", "As the Fermi level rises through the gap, the defect's charge seems to go from 0 to −1, then −2, then −3. (0/−1) isn't settled: at a charge of 0, a further hole may well be held like the one before it, but this method can't show by how much. (−1/−2) isn't settled: at a charge of −1, a further hole may well be held like the one before it, but this method can't show by how much. (−2/−3) isn't settled: at a charge of −2, no state was found that holds its hole, but with a calculated band mass of 0.4 free-electron masses that would be bound too tightly for a hydrogen-like model. It isn't known whether the defect can turn positive.", "Counting from the valence-band top, the study from r²SCAN+rVV10's energies, in the same gap, has (0/−1) not settled; (−1/−2) not settled; (−2/−3) not settled. Not all of that study's levels are settled.", "At a charge of −3, its 4 nearest As (at first 2.47 Å away) move about 0.25 Å inwards.", "In HSE06 some of the charge is in a band at a charge of −2, so that state is left out.", "These further numbers aren't settled. A state at a charge of −2 isn't counted, since some of the charge is in a band. If it is counted, then by HSE06's own states, at −2 and −3, (−2/−3) lies 0.41 eV above the valence-band top. The energy of so spread a hole depends on the cell. At its one k-point, the perfect crystal's highest filled level lies 0.13 eV below the valence-band top, and the hole gains up to 0.08 eV by exchange with itself.", "The study in r²SCAN has these doubts, which the hybrid hasn't tested. With the Fermi level at the conduction-band bottom, Cu on Ga's site and a distant vacancy of Cu together cost 1.3 eV less, so there this vacancy may turn into such a pair."]}, "run_times": {"this_property": ["Our DFT code, r²SCAN single point, 2 runs (8 atoms): 11 s (50 k-points) and 14 s (196 k-points) on 4 vCPUs (AMD EPYC).", "Our DFT code, r²SCAN single point with band energies, 3 runs (8 atoms): from 11 s (147 k-points, bands at 4 k-points) to 30 s (128 k-points, bands at 85 k-points) on 4 vCPUs (AMD EPYC), summing to 54 s.", "Our DFT code, HSE06 single point with band energies (8 atoms, 147 k-points, bands at 3 k-points): 2.0 min on 16 vCPUs (AMD EPYC).", "Our DFT code, HSE06 single point (8 atoms, 147 k-points): 60 s on 16 vCPUs (AMD EPYC).", "Our DFT code, r²SCAN DFPT permittivity and Born charges with their ground state (8 atoms, 50 k-points): 6.3 min on 4 vCPUs (AMD EPYC).", "Our DFT code, r²SCAN DFPT Γ-point phonons with their ground state (8 atoms, 50 k-points): 22 min on 4 vCPUs (AMD EPYC).", "pydefect, finite-size charge corrections, 13 runs: 2 to 3 s each on 4 vCPUs (AMD EPYC), summing to 29 s.", "Its runs, timed or not, include those on the perfect crystal, and the semilocal search for the defect's structures."]}}